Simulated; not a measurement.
{"formula": "TiAu", "space_group": "P4/nmm", "property": "phonon-limited electrical resistivity", "method": {"name": "Harmonic phonons and their coupling to the electrons by linear response in r²SCAN, without spin–orbit coupling, and then the Boltzmann equation, whose result our own script scales to the converged plasma energy", "program": "dft", "known_error": "In our tests it gave 0.35 to 1.6 times the measured resistivities of 37 compounds, and typically 0.85 times."}, "notes": ["The mesh of phonons stands for a supercell 12 Å wide. The electrons' smearing of 0.4 eV, with which the phonons were calculated, can hide a weak charge-density wave. For the sums over the Fermi surface, the phonons and their coupling were interpolated onto a much denser mesh.", "The resistivity that is given without an axis is the inverse of the conductivity's mean over directions, the mean free path is a mean too, and the plasma energy a root mean square.", "The mean free path isn't scaled to the converged plasma energy, and its convergence with the mesh for the Fermi surface wasn't checked. With an eighth of the points on the mesh for the Fermi surface, the resistivity comes out within 1%, and the wire's differs by under 1%. The full mesh's density of states is within 3% of the converged one. The phonons' own mesh wasn't refined. At q = (0, 0, 0.5), q = (0.5, 0, 0), q = (0.5, 0, 0.5) and q = (0.5, 0.5, 0) in the reciprocal axes of the cell that is given, where a distortion would double the primitive cell, the phonons are merely interpolated, so an instability there could be missed.", "Spin fluctuations are left out, and if they are strong here they would add to the resistivity. Spin–orbit coupling is left out, which may matter with Au.", "In our tests on 20 superconductors, λ in r²SCAN was typically 1.5 times the value inferred from experiment.", "The remaining notes are on the crystal's structure and ground state.", "A real form can lie above another if it is made at high pressure or temperature. DFT can also misrank two forms, as r²SCAN puts rutile above anatase, and hcp Co above bcc."], "caution": "The crystal's structure or ground state is in some doubt; see the notes after the results.", "values": {"resistivity_300K_microohm_cm": 16, "resistivity_by_axis_300K_microohm_cm": {"a": 13, "c": 32}, "resistivity_rise_300K_percent_per_K": 0.37, "resistivity_77K_microohm_cm": 2.4, "resistivity_of_8nm_wire_along_best_of_three_axes_300K_microohm_cm": 26, "current_weighted_mean_free_path_300K_nm": 9.0, "drude_lifetime_300K_fs": 18, "electronic_thermal_conductivity_by_wiedemann_franz_300K_W_per_m_K": 46, "plasma_energy_eV": 4.1, "plasma_energy_by_axis_eV": {"a": 4.5, "c": 3.0}, "root_mean_square_fermi_speed_1e6_m_per_s": 0.46, "states_of_both_spins_at_fermi_level_per_eV_per_atom": 0.5, "electron_phonon_coupling_lambda": 0.24, "transport_electron_phonon_coupling": 0.24, "phonon_energy_below_which_half_of_the_transport_coupling_lies_meV": 15, "phonon_energy_below_which_half_of_the_resistivity_at_77K_lies_meV": 10}, "structure": {"origin_choice": 2, "cell": {"a": 3.326, "c": 6.085}, "sites": [["Ti", "2c", 0.25, 0.25, 0.136], ["Au", "2c", 0.25, 0.25, 0.6395]], "relaxed_in": "r²SCAN", "starting_structure": "a calculated one from the Materials Project"}, "ground_state": {"method": "r²SCAN", "program": "dft", "energy_above_hull_meV_per_atom": 6, "magnetic_order": "none"}, "notes_on_the_results": {"notes": ["In μΩ cm, the resistivity is 1207 times the transport coupling, λ_tr, over the square of the plasma energy in eV, times 0.95 for how fully 300 K excites the phonons, and times 0.98 for the rest: the current favours the states that scatter least, and the bands change within kT of the Fermi level. The rise with temperature and the value at 77 K are by Ziman's formula, which at 77 K lay 10 to 80% above the full Boltzmann equation in our tests.", "The wire is a square one along a, the best of three directions at right angles, whose walls scatter every electron diffusely. Wires in other directions may differ: in our two tests on cubic metals, they gave up to 7% more in NiAl, and about twice as much in ReO₃.", "The remaining notes are on the crystal's structure and ground state.", "The crystal lies 6 meV per atom above another structure of this formula, one from the Materials Project in space group Pmma."]}, "run_times": {"this_property": ["r²SCAN single point (4 atoms, 128 k-points): 4 s on 4 vCPUs (AMD EPYC).", "r²SCAN relaxation, 2 runs (4 atoms, 5 steps): 16 s (512 k-points) and 33 s (3,150 k-points) on 4 vCPUs (Intel Xeon).", "r²SCAN DFPT electron–phonon coupling with its ground state, Boltzmann resistivity and Eliashberg equations (4 atoms, 486 k-points, 18-point q-mesh, 18,000-point fine k- and q-mesh): 44 min on 16 vCPUs (Intel Xeon).", "Together these used 12 vCPU-hours."]}}